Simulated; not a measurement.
{"formula": "Sr3Cr2O6", "space_group": "I4/mmm", "property": "plasma frequency and Fermi velocity", "method": {"name": "r²SCAN+U (U = 1 eV on Cr)", "program": "The DFT code and BoltzTraP2 26.3.1", "known_error": "In our tests on 28 metals, its plasma frequencies missed the measured ones by 13% in the median and were mostly too high, most of all in the magnets Fe and FeSn, at 1.7 and 2.6 times the measured."}, "notes": ["These figures depend on the U, and this method can leave a real Mott insulator metallic.", "These are the figures of the magnetic order that is given, and can change much with that order.", "The remaining notes are on the crystal's structure and ground state.", "r²SCAN+U can choose the wrong magnetic order, or give one to a crystal that really has none."], "caution": "Some of these results are doubtful; see the notes after them.", "structure": {"cell": {"a": 3.894, "c": 19.852}, "sites": [["Sr", "2a", 0, 0, 0], ["Sr", "4e", 0, 0, 0.1806], ["Cr", "4e", 0, 0, 0.3985], ["O", "4e", 0, 0, 0.3044], ["O", "8g", 0, 0.5, 0.0855]], "relaxed_in": "r²SCAN+U (U = 1 eV on Cr)", "starting_structure": "a calculated one from the Open Quantum Materials Database"}, "values": {"plasma_frequency_eV": null, "rms_fermi_velocity_1e5_m_per_s": null, "resistivity_times_mean_free_path_1e-16_ohm_m2": null}, "ground_state": {"method": "r²SCAN+U", "program": "dft", "energy_above_hull_meV_per_atom": 40, "magnetic_order": "antiferromagnetic", "kind_of_order_is_decided_in_this_method": false}, "notes_on_the_results": {"notes": ["BoltzTraP2 interpolated the bands from 200 irreducible k-points. The sums over the Fermi surface are at 300 K, without spin–orbit coupling. The plasma frequency is Drude's, unscreened. All electrons are taken to have one mean free path λ, which isn't calculated. Correlations that make electrons heavier are left out. The figures below failed a check, so they are only a guide, and aren't given as values.", "The plasma frequency is 0.29 eV in the ab plane and 0.00 along c, with a root mean square of 0.23. The root-mean-square velocity is 1.42 × 10⁵ m/s. On their own k-mesh, these sums have 0.014 states per eV and atom at the Fermi level.", "The resistivity times λ is 1000 × 10⁻¹⁶ Ω m² in the ab plane and over 100000 along c, with a harmonic mean of 1600. A product of over 999 isn't given as a value, since it is only rough, and the k-mesh's noise can make it far too low.", "With under 0.02 states per eV and atom at the Fermi level the sums are unsure, since the k-meshes may miss or misjudge such small pockets of carriers. The valence and conduction bands overlap by next to nothing, if at all, so the number of carriers depends strongly on the temperature.", "A plasma frequency under 0.2 eV may be mostly the k-mesh's noise.", "The remaining notes are on the crystal's structure and ground state.", "Another structure of this formula, one from our own calculations in space group R-3c, lies 37 meV per atom below the crystal.", "The magnetic order is undecided, since the lowest states are too close to rank with confidence.", "The crystal comes out as a metal with its U, which suits insulators: a U favours moments, and an order of charges or orbitals that would open a gap can be missed."]}, "run_times": {"this_property": ["r²SCAN+U single point with band energies, 5 runs (22 atoms, 400 k-points, spin-polarised): from 27 s (bands at 44 k-points) to 1.8 min (bands at 320 k-points) on 16 vCPUs (AMD EPYC), summing to 5.2 min.", "BoltzTraP2, band interpolation and Boltzmann transport, 3 runs (22 atoms, 14 bands): from 4 s (44 irreducible k-points) to 5 s (200 irreducible k-points) on 4 vCPUs (AMD EPYC), summing to 13 s.", "Together these used 84 vCPU-minutes."]}}